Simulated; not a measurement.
{"formula": "RuOF", "space_group": "P4_2/m", "property": "infrared spectrum", "method": {"name": "r²SCAN, from the harmonic vibrations at Γ and the Born charges, with those charges from Berry phases, and with the electronic permittivity in HSE06", "program": "dft", "known_error": "In our tests of r²SCAN on 200 measured infrared and Raman lines of 41 crystals, half of the frequencies were within 1.6% and nine in ten within 7%, soft ones worst, but no intensity was compared with a measurement; none of those tests was on a magnet."}, "notes": ["In our tests HSE06's electronic permittivity was 5% below the measured one in MnO, and 7 to 25% below PBEsol+U's in four oxides.", "By symmetry, the optical modes are 6Ag + 6Bg + 3Eg, seen in Raman spectra alone; 2Au + 5Eu, seen in infrared spectra alone; and 3Bu, seen in neither.", "Only a few kinds of bond are examined in naming a mode's motion, so it may also stretch others.", "The lines are at their harmonic, transverse frequencies. Stability away from Γ wasn't calculated. Intensities are areas, averaged over directions and for a mole of the formula as it's written. A relative one has the largest as 100, and is null where symmetry forbids the line. Brackets give the direction of the field that is absorbed. Only the main shares of the kinetic energy are given.", "The remaining notes are on the crystal's structure and ground state.", "r²SCAN can choose the wrong magnetic order, or give one to a crystal that really has none."], "caution": "Some of these results are doubtful; see the notes after them.", "structure": {"cell": {"a": 6.662, "c": 3.118}, "sites": [["Ru", "4j", 0.2281, 0.2352, 0], ["O", "4j", 0.244, 0.9524, 0], ["F", "4j", 0.247, 0.5524, 0]], "relaxed_in": "r²SCAN", "starting_structure": "a calculated one from the Alexandria database"}, "values": {"infrared_active_lines": 7, "strongest_line_cm-1": 425, "its_intensity_km_per_mol": 667, "total_intensity_km_per_mol": 1410, "highest_polar_longitudinal_frequency_cm-1": 758, "lines": [{"frequency_cm-1": 83, "symmetry": "Bg", "relative_intensity": null, "raman_active": true, "kinetic_energy": "Ru 37%, F 36%, O 27%"}, {"frequency_cm-1": 92, "symmetry": "Ag", "relative_intensity": null, "raman_active": true, "kinetic_energy": "Ru 82%"}, {"frequency_cm-1": 102, "symmetry": "Bg", "relative_intensity": null, "raman_active": true, "kinetic_energy": "F 47%, Ru 45%"}, {"frequency_cm-1": 136, "symmetry": "Eg", "relative_intensity": null, "raman_active": true, "kinetic_energy": "Ru 82%"}, {"frequency_cm-1": 171, "symmetry": "Eu (⊥ c)", "relative_intensity": 0, "raman_active": false, "kinetic_energy": "F 86%"}, {"frequency_cm-1": 198, "symmetry": "Bu", "relative_intensity": null, "raman_active": false, "kinetic_energy": "Ru 93%"}, {"frequency_cm-1": 202, "symmetry": "Ag", "relative_intensity": null, "raman_active": true, "kinetic_energy": "F 82%, Ru 17%"}, {"frequency_cm-1": 230, "symmetry": "Bg", "relative_intensity": null, "raman_active": true, "kinetic_energy": "Ru 55%, O 31%"}, {"frequency_cm-1": 283, "symmetry": "Eu (⊥ c)", "relative_intensity": 2, "raman_active": false, "kinetic_energy": "Ru 84%"}, {"frequency_cm-1": 289, "symmetry": "Ag", "relative_intensity": null, "raman_active": true, "kinetic_energy": "Ru 64%, O 20%, F 15%"}, {"frequency_cm-1": 343, "symmetry": "Eu (⊥ c)", "relative_intensity": 10, "raman_active": false, "kinetic_energy": "O 69%, Ru 24%"}, {"frequency_cm-1": 359, "symmetry": "Bg", "relative_intensity": null, "raman_active": true, "kinetic_energy": "Ru 47%, O 40%"}, {"frequency_cm-1": 361, "symmetry": "Bu", "relative_intensity": null, "raman_active": false, "kinetic_energy": "F 91%"}, {"frequency_cm-1": 366, "symmetry": "Au (∥ c)", "relative_intensity": 0, "raman_active": false, "kinetic_energy": "F 74%, O 23%"}, {"frequency_cm-1": 371, "symmetry": "Eg", "relative_intensity": null, "raman_active": true, "kinetic_energy": "F 84%"}, {"frequency_cm-1": 417, "symmetry": "Ag", "relative_intensity": null, "raman_active": true, "kinetic_energy": "O 69%, Ru 19%"}, {"frequency_cm-1": 425, "symmetry": "Eu (⊥ c)", "relative_intensity": 100, "raman_active": false, "kinetic_energy": "F 91%"}, {"frequency_cm-1": 427, "symmetry": "Ag", "relative_intensity": null, "raman_active": true, "kinetic_energy": "F 81%"}, {"frequency_cm-1": 428, "symmetry": "Bg", "relative_intensity": null, "raman_active": true, "kinetic_energy": "F 89%"}, {"frequency_cm-1": 546, "symmetry": "Au (∥ c)", "relative_intensity": 97, "raman_active": false, "kinetic_energy": "O 65%, Ru 22%", "motion": "stretches Ru–O"}, {"frequency_cm-1": 590, "symmetry": "Eg", "relative_intensity": null, "raman_active": true, "kinetic_energy": "O 82%", "motion": "stretches Ru–O"}, {"frequency_cm-1": 594, "symmetry": "Bu", "relative_intensity": null, "raman_active": false, "kinetic_energy": "O 91%", "motion": "stretches Ru–O"}, {"frequency_cm-1": 754, "symmetry": "Ag", "relative_intensity": null, "raman_active": true, "kinetic_energy": "O 92%", "motion": "stretches Ru–O"}, {"frequency_cm-1": 757, "symmetry": "Eu (⊥ c)", "relative_intensity": 2, "raman_active": false, "kinetic_energy": "O 93%", "motion": "stretches Ru–O"}, {"frequency_cm-1": 759, "symmetry": "Bg", "relative_intensity": null, "raman_active": true, "kinetic_energy": "O 94%", "motion": "stretches Ru–O"}]}, "ground_state": {"method": "r²SCAN", "program": "dft", "energy_above_hull_meV_per_atom": 72, "magnetic_order": "antiferromagnetic"}, "notes_on_the_results": {"notes": ["The second strongest line, at 546 cm⁻¹, is 97% as strong as the strongest, so a small error could make them change places.", "The Born charges, as means over directions and each element's atoms, are 2.80 for Ru, −1.11 for O and −1.69 for F. A line's dipole needn't follow from the mean Born charges, since their principal values run from 1.46 to 3.87 for Ru, from −2.64 to −0.11 for O and from −3.48 to −0.35 for F.", "The remaining notes are on the crystal's structure and ground state.", "Without a U, the gap in r²SCAN of a compound with moments on an open d shell can be several times too narrow.", "The ground state leaves out spin–orbit coupling, which is strong on Ru, and can change or remove the moments, and with them the order and any gap."]}, "run_times": {"this_property": ["r²SCAN finite-difference Γ-point phonons with their ground state (24 atoms, 144 k-points, spin-polarised): 10 min on 16 vCPUs (Intel Xeon).", "r²SCAN single point with Berry-phase polarisation, 13 runs (24 atoms, 192 k-points, spin-polarised): 16 s to 3.4 min each on 16 vCPUs, summing to 18 min.", "HSE06 single point (24 atoms, 32 k-points, spin-polarised): 40 s on 16 vCPUs (Intel Xeon).", "HSE06 DFPT permittivity and Born charges with their ground state (24 atoms, 32 k-points, further k-points of its own for the field's response, spin-polarised): 15 min on 32 vCPUs (Intel Xeon).", "Together these used 16 vCPU-hours."]}}